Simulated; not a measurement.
{"formula": "SrCa(O2)2", "space_group": "C2", "property": "quasiparticle band gap", "method": {"name": "G₀W₀ from r²SCAN, without phonons or spin–orbit coupling, but for the values that name the coupling", "program": "dft", "known_error": "In our tests on 25 oxides such as SnO₂, CaO and LaAlO₃, G₀W₀ from r²SCAN missed 12 measured band gaps by 0.4 eV on average, either way, and lay 0.3 above 13 edges of absorption."}, "notes": ["For the gap with spin–orbit coupling, each band edge is moved as the coupling moves it in r²SCAN.", "Excitons absorb light below this gap: by some tens of meV in a covalent semiconductor, by up to several tenths of an eV in an oxide, and by 1 to 4 eV where molecular ions or separate groups, such as NO₂⁻ or VO₄³⁻, hold them.", "The DFT code gives the quasiparticle levels, and our own scripts extrapolate them in plane waves and k-points and interpolate them onto a denser mesh of k-points.", "Coordinates of k are in the reciprocal axes of the conventional cell."], "values": {"band_gap_eV": 6.31, "gap_type": "indirect", "valence_top_at": "zone-boundary point k = (1, 0, 0)", "conduction_bottom_at": "near k = (0, 0.13, 0)", "least_direct_gap_eV": 6.85, "least_direct_gap_at": "near k = (0, 0.18, 0)", "numerical_error_eV": 0.08, "quasiparticle_weight_at_valence_top": 0.78, "quasiparticle_weight_at_conduction_bottom": 0.81, "gap_between_the_same_states_in_r²SCAN_eV": 3.58, "gap_between_the_same_states_with_bare_exchange_eV": 14.8, "band_gap_with_spin_orbit_eV": 6.31, "least_direct_gap_with_spin_orbit_eV": 6.85}, "structure": {"cell": {"a": 7.008, "b": 3.729, "c": 7.229, "beta": 118.41}, "sites": [["Sr", "2a", 0, 0, 0], ["Ca", "2b", 0, 0.2978, 0.5], ["O", "4c", 0.2298, -0.0021, 0.8198], ["O", "4c", 0.2502, 0.7995, 0.6507]], "relaxed_in": "r²SCAN", "starting_structure": "a calculated one from the Open Quantum Materials Database"}, "ground_state": {"method": "r²SCAN", "program": "dft", "energy_above_hull_meV_per_atom": 18, "band_gap_eV": 3.58, "magnetic_order": "none"}, "notes_on_the_results": {"notes": ["On 64 k-points, with the screening and the empty bands cut off at 100 eV, G₀W₀'s gap is an unconverged 6.02 eV. Extrapolating the mesh, from 32 and 64 points, changes that by 0.00 eV. Extrapolating the basis, by runs with harder PAW files and cutoffs of up to 260 eV on a coarser mesh, and by a remainder that is fitted to higher cutoffs in small cells, changes it by +0.29 eV. An edge lies between the mesh's points, where the correction is interpolated. The numerical error is about ±0.08 eV, mostly from the basis.", "Spin–orbit coupling changes r²SCAN's gap by under 0.02 eV."]}, "run_times": {"this_property": ["G₀W₀@r²SCAN quasiparticle energies with their ground state, 6 runs (6 atoms): from 7 s (16 k-points, 211 bands, 100 eV screening cutoff) to 51 s (16 k-points, 813 bands, 260 eV screening cutoff) on 4 vCPUs (AMD EPYC), summing to 2.1 min.", "r²SCAN single point with band energies, 2 runs (6 atoms, 120 k-points): 6 s (bands at 22 k-points) and 6 s (bands at 3 k-points) on 4 vCPUs (AMD EPYC).", "r²SCAN+SOC single point with band energies (6 atoms, 120 k-points, with a search for the band edges over many further k-points): 15 s on 16 vCPUs (AMD EPYC).", "Together these used 13 vCPU-minutes."]}}